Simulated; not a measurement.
{"material": "Co(0001) on Ti₂N(110) (anti-rutile structure)", "family": "metal films on ceramics with which they would react", "design": {"metal": "Co(0001)", "substrate": "Ti2N(110)"}, "interface": "Co(0001) on Ti₂N(110) (anti-rutile structure)", "metal_structure": "hcp", "model": "A clean film on a clean face, at 0 K. It is strained to a common cell with at least six of its atoms to a layer, and never to a smaller one or a multiple of that, even where the two lattices match, so it usually meets the face at many different sites. The work of adhesion is the work to part them, or twice the metal's surface energy if that is less. The contact angle follows from it by the Young–Dupré equation.", "method": "r²SCAN+rVV10 with PAW at 450 eV, in the DFT code. The learned potential PET-MAD searched for the face's reconstruction and the film's placing, and DFT relaxed the lowest that it found, with the ceramic's lower half held and the film's outer layers rigid. There is no dipole correction. Each material's crystal and surface energy, and an insulator's band edges, were calculated once beforehand, and aren't among this design's timed runs.", "check_against_measurements": {"summary": "This method failed its check. On 45 pairs that would react, changes in the work of adhesion were 1.3 J/m² from those of liquid drops, mostly read at second hand, where 0.45 was allowed and predicting none gives 0.94. Under half of the large changes had the right sign. The drops' works were divided by 0.78, for temperature. A real drop lies on the products of its reaction, while this film lies on the unreacted crystal. The angle was not scored, and the height and any barrier are unchecked.", "properties": {}}, "warnings": ["The pair was screened for reactions by a potential with no spin, which can miss this metal's."], "caution": "Some of these results are doubtful; see the notes after them.", "work_of_adhesion_J_per_m2": 3.67, "work_to_part_J_per_m2": 3.67, "work_to_part_before_sides_relax_J_per_m2": 4.42, "work_to_part_by_PET_MAD_J_per_m2": 4.01, "given_back_as_sides_relax_J_per_m2": {"film": 0.6, "ceramic": 0.15}, "contact_angle_degrees": 64, "metal_surface_energy_J_per_m2": 2.55, "ceramic_surface_energy_mean_of_both_faces_J_per_m2": 2.87, "first_layer_above_highest_ceramic_atom_angstrom": 1.6, "first_layer_to_nearest_ceramic_atom": {"Co–Ti": {"least_angstrom": 2.28, "mean_angstrom": 2.61, "film_atoms": 12, "film_atoms_near_the_least": 6, "near_means_within_angstrom": 0.35}, "Co–N": {"least_angstrom": 2.01, "mean_angstrom": 3.26, "film_atoms": 12, "film_atoms_near_the_least": 1, "near_means_within_angstrom": 0.35}}, "in_the_top_angstrom_of_a_cell_of_the_bare_face": "1 Ti", "area_angstrom2": 63.1, "film_principal_strains": [0.0607, -0.058], "angle_as_laid_between_film_shortest_in_plane_bond_and_face_shortest_repeat_degrees": 27.1, "k_mesh": [4, 3, 1], "crystals": ["Ti₂N is indexed in P42/mnm, with a = 4.925 Å, c = 3.019 Å, as DFT relaxed it. It started from the Crystallography Open Database's entry 1100031, which PET-MAD relaxed first."], "structure_relaxed_by_PET_MAD": {"cell_angstrom": [[-6.965, 0.0, 0.0], [0.0, -9.056, 0.0], [0.0, 0.0, 28.051]], "elements": ["Ti", "Ti", "Ti", "N", "N", "N", "Ti", "Ti", "Ti", "Ti", "Ti", "Ti", "N", "N", "N", "Ti", "Ti", "Ti", "Ti", "Ti", "Ti", "Ti", "Ti", "Ti", "Ti", "Ti", "Ti", "N", "N", "N", "N", "N", "N", "Ti", "Ti", "Ti", "Ti", "Ti", "Ti", "N", "N", "N", "Ti", "Ti", "Ti", "Ti", "Ti", "Ti", "N", "N", "N", "Ti", "Ti", "Ti", "Co", "Co", "Co", "Co", "Co", "Co", "Co", "Co", "Co", "Co", "Co", "Co", "Co", "Co", "Co", "Co", "Co", "Co", "Co", "Co", "Co", "Co", "Co", "Co", "Co", "Co", "Co", "Co", "Co", "Co", "Co", "Co", "Co", "Co", "Co", "Co", "Co", "Co", "Co", "Co", "Co", "Co", "Co", "Co", "Co", "Co", "Co", "Co"], "positions_angstrom": [[-3.482, -6.04, 5.5], [-3.482, -3.021, 5.5], [-3.482, -0.002, 5.5], [-3.484, -4.53, 6.791], [-3.484, -1.511, 6.791], [-3.484, -7.548, 6.791], [-5.59, -4.53, 6.793], [-5.59, -1.511, 6.793], [-5.59, -7.548, 6.793], [-1.378, -4.53, 6.791], [-1.378, -1.511, 6.791], [-1.378, -7.548, 6.791], [-0.001, -6.039, 6.722], [-0.001, -3.02, 6.722], [-0.001, -0.002, 6.722], [-3.483, -6.038, 8.202], [-3.483, -3.02, 8.202], [-3.483, -0.001, 8.202], [-0.001, -6.037, 8.864], [-0.001, -3.019, 8.864], [-0.001, -0.0, 8.864], [-2.067, -4.528, 10.272], [-2.067, -1.509, 10.272], [-2.067, -7.546, 10.272], [-4.898, -4.528, 10.272], [-4.898, -1.509, 10.272], [-4.898, -7.546, 10.272], [0.0, -4.528, 10.272], [0.0, -1.509, 10.272], [0.0, -7.546, 10.272], [-3.482, -6.037, 10.272], [-3.482, -3.019, 10.272], [-3.482, 0.0, 10.272], [-0.004, -6.036, 11.668], [-0.012, -3.014, 11.682], [-0.009, 0.0, 11.703], [-3.446, -6.018, 12.349], [-3.427, -3.031, 12.351], [-3.426, -0.015, 12.336], [-3.433, -4.53, 13.737], [-3.422, -1.513, 13.771], [-3.444, -7.555, 13.749], [-5.576, -4.522, 14.074], [-5.529, -1.54, 13.82], [-5.542, -7.495, 13.798], [-1.31, -4.54, 14.155], [-1.31, -1.536, 14.081], [-1.348, -7.522, 13.935], [0.027, -6.011, 13.641], [0.022, -3.037, 13.665], [0.041, -0.005, 13.758], [-3.485, -6.035, 15.164], [-3.448, -3.039, 15.15], [-3.508, -0.002, 15.161], [-4.686, -13.522, 16.722], [-5.606, -15.768, 16.401], [-4.921, -9.058, 16.872], [-5.842, -11.434, 16.285], [-6.938, -13.701, 16.55], [-8.081, -15.835, 16.328], [-6.769, -8.902, 15.638], [-8.278, -11.598, 16.526], [-9.214, -13.776, 16.726], [-3.33, -16.358, 17.017], [-8.8, -9.138, 16.64], [-3.657, -11.163, 17.159], [-4.67, -12.43, 18.742], [-5.808, -14.578, 18.585], [-4.72, -16.741, 18.718], [-5.714, -10.262, 18.604], [-6.949, -12.303, 18.488], [-8.068, -14.575, 18.606], [-6.846, -17.148, 17.978], [-8.071, -10.198, 18.58], [-9.254, -12.356, 18.638], [-3.466, -14.548, 18.603], [-8.952, -16.862, 18.705], [-3.388, -9.615, 18.639], [-4.596, -13.755, 20.548], [-5.757, -16.019, 20.548], [-4.596, -9.227, 20.548], [-5.757, -11.491, 20.548], [-6.918, -13.755, 20.548], [-8.079, -16.019, 20.548], [-6.918, -9.227, 20.548], [-8.079, -11.491, 20.548], [-9.24, -13.755, 20.548], [-3.436, -16.019, 20.548], [-9.24, -9.227, 20.548], [-3.436, -11.491, 20.548], [-4.596, -12.246, 22.551], [-5.757, -14.51, 22.551], [-4.596, -16.774, 22.551], [-5.757, -9.982, 22.551], [-6.918, -12.246, 22.551], [-8.079, -14.51, 22.551], [-6.918, -16.774, 22.551], [-8.079, -9.982, 22.551], [-9.24, -12.246, 22.551], [-3.436, -14.51, 22.551], [-9.24, -16.774, 22.551], [-3.436, -9.982, 22.551]]}, "structure_relaxed_by_DFT": {"cell_angstrom": [[-6.965, 0.0, 0.0], [0.0, -9.056, 0.0], [0.0, 0.0, 28.051]], "elements": ["Ti", "Ti", "Ti", "N", "N", "N", "Ti", "Ti", "Ti", "Ti", "Ti", "Ti", "N", "N", "N", "Ti", "Ti", "Ti", "Ti", "Ti", "Ti", "Ti", "Ti", "Ti", "Ti", "Ti", "Ti", "N", "N", "N", "N", "N", "N", "Ti", "Ti", "Ti", "Ti", "Ti", "Ti", "N", "N", "N", "Ti", "Ti", "Ti", "Ti", "Ti", "Ti", "N", "N", "N", "Ti", "Ti", "Ti", "Co", "Co", "Co", "Co", "Co", "Co", "Co", "Co", "Co", "Co", "Co", "Co", "Co", "Co", "Co", "Co", "Co", "Co", "Co", "Co", "Co", "Co", "Co", "Co", "Co", "Co", "Co", "Co", "Co", "Co", "Co", "Co", "Co", "Co", "Co", "Co", "Co", "Co", "Co", "Co", "Co", "Co", "Co", "Co", "Co", "Co", "Co", "Co"], "positions_angstrom": [[-3.482, -6.04, 5.5], [-3.482, -3.021, 5.5], [-3.482, -0.002, 5.5], [-3.484, -4.53, 6.791], [-3.484, -1.511, 6.791], [-3.484, -7.548, 6.791], [-5.59, -4.53, 6.793], [-5.59, -1.511, 6.793], [-5.59, -7.548, 6.793], [-1.378, -4.53, 6.791], [-1.378, -1.511, 6.791], [-1.378, -7.548, 6.791], [-0.001, -6.039, 6.722], [-0.001, -3.02, 6.722], [-0.001, -0.002, 6.722], [-3.483, -6.038, 8.202], [-3.483, -3.02, 8.202], [-3.483, -0.001, 8.202], [-0.001, -6.037, 8.864], [-0.001, -3.019, 8.864], [-0.001, -0.0, 8.864], [-2.067, -4.528, 10.272], [-2.067, -1.509, 10.272], [-2.067, -7.546, 10.272], [-4.898, -4.528, 10.272], [-4.898, -1.509, 10.272], [-4.898, -7.546, 10.272], [0.0, -4.528, 10.272], [0.0, -1.509, 10.272], [0.0, -7.546, 10.272], [-3.482, -6.037, 10.272], [-3.482, -3.019, 10.272], [-3.482, 0.0, 10.272], [0.002, -6.042, 11.665], [0.002, -3.017, 11.664], [0.004, -0.002, 11.706], [-3.481, -6.041, 12.339], [-3.482, -3.03, 12.331], [-3.485, -0.002, 12.341], [-3.481, -4.525, 13.714], [-3.483, -1.523, 13.728], [-3.479, -7.564, 13.769], [-5.605, -4.537, 13.926], [-5.594, -1.532, 13.825], [-5.59, -7.541, 13.856], [-1.356, -4.538, 13.939], [-1.365, -1.541, 13.801], [-1.369, -7.535, 13.829], [0.003, -6.042, 13.722], [0.008, -3.04, 13.719], [0.002, -0.004, 13.824], [-3.488, -6.01, 15.074], [-3.489, -3.038, 15.081], [-3.439, -0.044, 15.122], [-4.754, -13.415, 16.863], [-5.779, -15.678, 16.49], [-4.905, -8.803, 16.927], [-5.903, -11.221, 16.579], [-7.04, -13.537, 16.671], [-8.187, -15.722, 16.506], [-7.005, -9.119, 15.836], [-8.331, -11.233, 16.545], [-9.311, -13.443, 16.902], [-3.491, -15.772, 17.244], [-9.058, -8.85, 17.008], [-3.654, -10.953, 17.155], [-4.649, -12.158, 18.905], [-5.808, -14.526, 18.743], [-4.692, -16.658, 18.982], [-5.723, -9.976, 18.784], [-6.94, -12.249, 18.706], [-8.119, -14.487, 18.752], [-6.934, -16.852, 18.426], [-8.01, -9.98, 18.785], [-9.247, -12.072, 18.851], [-3.486, -14.277, 18.958], [-9.183, -16.639, 18.97], [-3.392, -9.72, 18.995], [-4.612, -13.508, 20.881], [-5.773, -15.772, 20.881], [-4.612, -8.98, 20.881], [-5.773, -11.244, 20.881], [-6.934, -13.508, 20.881], [-8.095, -15.772, 20.881], [-6.934, -8.98, 20.881], [-8.095, -11.244, 20.881], [-9.256, -13.508, 20.881], [-3.452, -15.772, 20.881], [-9.256, -8.98, 20.881], [-3.452, -11.244, 20.881], [-4.612, -11.999, 22.885], [-5.773, -14.263, 22.885], [-4.612, -16.527, 22.885], [-5.773, -9.735, 22.885], [-6.934, -11.999, 22.885], [-8.095, -14.263, 22.885], [-6.934, -16.527, 22.885], [-8.095, -9.735, 22.885], [-9.256, -11.999, 22.885], [-3.452, -14.263, 22.885], [-9.256, -16.527, 22.885], [-3.452, -9.735, 22.885]]}, "notes_on_the_results": {"warnings": ["Some of the ceramic's atoms have moments in the joined cell, so its bare slab was relaxed with spin too, from those moments. That lowered it by 0.18 J/m², with moments that ended at up to 0.37 μB. The work to part allows for this, though only roughly, since the two cells' moments needn't be arranged alike. The ceramic's surface energy doesn't.", "By PET-MAD's energies of known phases, these two would react, by 0.22 eV an atom. This is their contact before any new phase has grown."]}, "run_times": ["search of a film's placings with PET-MAD (102 atoms): 119 s on 16 vCPUs (AMD EPYC).", "r²SCAN+rVV10 relaxation of a slab (102 atoms): 1,692 s on 60 vCPUs (Intel Xeon).", "r²SCAN+rVV10 relaxation of a slab, 5 runs (48 to 54 atoms): 37 to 1,670 s each on 16 vCPUs (AMD EPYC, Intel Xeon)."]}